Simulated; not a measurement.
{"formula": "Na3WO4Cl", "space_group": "P4/nmm", "property": "relaxed structure and ground state", "method": {"name": "vdW-DF-cx", "program": "VASP 6.6.1", "in_general": "The crystal is relaxed with density functional theory in VASP, a plane-wave PAW code, using vdW-DF-cx, a nonlocal van der Waals functional, with spin. DFT starts from a learned potential's guess (PET-MAD or PET-OMat) where that lies near the starting structure, and from the starting structure too where the guess goes far. A few collinear magnetic orders are tried wherever a moment survives, and the relaxation keeps the starting symmetry unless such an order lowers it. All this is at 0 K, for perfectly ordered crystals, without zero-point energy, spin–orbit coupling or a Hubbard U. VASP gives the energies, forces and stresses, and our own optimiser moves the atoms and the cell, with the stress corrected for the finite cutoff."}, "structure": {"origin_choice": 2, "cell": {"a": 7.551, "c": 5.363}, "sites": [["Na", "2c", 0.25, 0.25, 0.3586], ["Na", "4d", 0, 0, 0], ["W", "2b", 0.75, 0.25, 0.5], ["O", "8i", 0.25, 0.5601, 0.2996], ["Cl", "2c", 0.25, 0.25, 0.8429]], "relaxed_in": "vdW-DF-cx", "starting_structure": "a measured one from the Crystallography Open Database", "before_relaxation": {"space_group": "P4/nmm", "origin_choice": 2, "cell": {"a": 7.518, "c": 5.36}, "sites": [["Na", "2c", 0.25, 0.25, 0.3603], ["Na", "4d", 0, 0, 0], ["W", "2b", 0.75, 0.25, 0.5], ["O", "8i", 0.25, 0.5611, 0.3019], ["Cl", "2c", 0.25, 0.25, 0.8435]]}}, "values": {"volume_Å3_per_atom": 16.99, "density_g_per_cm3": 3.83, "formation_energy_eV_per_atom": -2.155, "band_gap_eV": 4.73, "least_direct_gap_eV": 4.76, "magnetic_order": "none"}, "measured": ["Measured at an unlisted temperature: a = 7.518 Å and c = 5.360 Å (Han et al., Journal of Solid State Chemistry, 2016; COD 1561544). The relaxed volume is 0.9% larger. In the measured cell, the relaxed fractional coordinates put every atom within 0.02 Å of its measured place."], "notes_on_the_results": {"notes": ["Relaxed Na₃WO₄Cl: space group P4/nmm, 18 atoms in the primitive cell, 16.99 Å³ per atom, 3.83 g/cm³", "Neighbours: Na1 has 4 O at 2.36 Å and 2 Cl at 2.60 and 2.77 Å [NaO₄Cl₂ octahedron, angles 82 to 98°]. Na2 has 4 O at 2.52 Å and 2 Cl at 2.80 Å [NaO₄Cl₂ octahedron, angles 79 to 101°]. W has 4 O at 1.79 Å [WO₄ tetrahedron]. O has 1 W at 1.79 Å and 3 Na (1 at 2.36 and 2 at 2.52 Å). Cl has 6 Na (1 at 2.60, 1 at 2.77 and 4 at 2.80 Å). The shortest Na–Na distance is 3.29 Å and Na–W 3.78 Å.", "Formation energy: −2.155 eV per atom, from bcc Na (space group Im-3m), bcc W (space group Im-3m), O₂ molecules and Cl₂ molecules.", "Magnetism: no moments survive from a start with parallel spins.", "Band gap (vdW-DF-cx): 4.73 eV, indirect, from A to Γ. The least direct gap is 4.76 eV, at Γ."]}, "run_times": {"this_calculation": ["VASP, vdW-DF-cx single point, 2 runs (18 atoms): 51 s (16 k-points, spin-polarised, light settings) and 57 s (72 k-points) on 32 vCPUs.", "The learned potential PET-OMat, finite-difference Hessian to precondition DFT's relaxation (18 atoms): 12 s on 4 vCPUs (Intel Xeon).", "VASP, vdW-DF-cx relaxation (18 atoms, 16 k-points, 3 steps): 1.7 min on 32 vCPUs (AMD EPYC).", "VASP, vdW-DF-cx single point with band energies (18 atoms, 45 k-points, bands at 61 k-points): 1.7 min on 32 vCPUs (AMD EPYC).", "Together these used 2.8 vCPU-hours."]}}